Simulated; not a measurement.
{"formula": "Cs2LiAuCl6", "space_group": "I4/mmm", "property": "band gap", "method": {"name": "HSE06, without phonons or spin–orbit coupling, but for the values that name the coupling", "program": "dft", "known_error": "In our one test on a compound with trivalent Cu, Ag or Au, the mixed-valent AgO, HSE06's gap was a few tenths of an eV narrower than the measured one, though it often overstates other metals' gaps between d levels."}, "notes": ["The change that spin–orbit coupling makes to the gap is from HSE06 made self-consistent with it.", "Coordinates of k are in the reciprocal axes of the conventional cell."], "structure": {"cell": {"a": 7.166, "c": 10.841}, "sites": [["Cs", "4d", 0, 0.5, 0.25], ["Li", "2a", 0, 0, 0], ["Au", "2b", 0, 0, 0.5], ["Cl", "4e", 0, 0, 0.2078], ["Cl", "8h", 0.2723, 0.2723, 0]], "relaxed_in": "r²SCAN+rVV10", "starting_structure": "a calculated one from the Open Quantum Materials Database"}, "values": {"band_gap_eV": 2.32, "gap_type": "indirect", "valence_top_at": "Γ", "conduction_bottom_at": "zone-boundary point k = (0.5, 0.5, 0.5)", "least_direct_gap_eV": 2.5, "least_direct_gap_at": "zone-boundary point k = (0.5, 0.5, 0)", "band_gap_with_spin_orbit_eV": 2.31, "least_direct_gap_with_spin_orbit_eV": 2.54}, "ground_state": {"method": "r²SCAN+rVV10", "program": "dft", "energy_above_hull_meV_per_atom": 14, "band_gap_eV": 1.48, "band_gap_with_spin_orbit_eV": 1.43, "magnetic_order": "none"}, "notes_on_the_results": {"notes": ["In hindsight, the test on AgO probably shows no error of HSE06's."]}, "run_times": {"this_property": ["HSE06 single point with band energies, 2 runs (10 atoms): 5 s (16 k-points, bands at 1 k-point) and 16 s (75 k-points, bands at 4 k-points) on 16 vCPUs (AMD EPYC).", "HSE06+SOC single point with band energies (10 atoms, 16 k-points, bands at 1 k-point): 25 s on 16 vCPUs (AMD EPYC).", "Together these used 12 vCPU-minutes."]}}